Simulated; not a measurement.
{"material": "amorphous SiO₂/largely crystalline HfO₂ with an oxide layer of 75% Ti and 25% Mo", "family": "dipole layers between amorphous silica and largely crystalline hafnia", "design": {"dopant": "Ti", "codopant": "Mo", "share": 25}, "added_cations_1e14_per_cm2": {"Mo": 1.81, "Ti": 5.44}, "method": "Learned potentials made this structure. NEP89 quenched the two films, and PET-MAD relaxed them, and then, with every mass set to 25 u, melted the middle of the stack at 5000 K, held it at 3200 K for 4.5 ps, cooled it to 1400 K in 9 ps and then to 100 K, and relaxed it. r²SCAN at 500 eV (PAW, Γ point, dipole correction) then relaxed it for up to 12 steps, towards 0.12 eV/Å. Atoms tagged 0 stayed where the potentials put them, and those tagged 2 moved as one body. The undoped stacks' and crystalline oxides' values were calculated beforehand in the DFT code, with the same PAW files. A threshold shift is the vacuum step of a blank, which is the same stack with a layer of HfO₂, less this stack's.", "check_against_measurements": "This method missed its check: for six elements, differences between mean shifts were 0.32 V off, where 0.25 was allowed and predicting no change gives 0.44. That supports a large change's direction, and not its size. The other quantities are unchecked. No measured shift was compared for Mo. Measured with Ti alone, in other stacks: about +0.25 V for 1 nm of its oxide (Maeng et al., Applied Physics Letters 96, 082905, 2010).", "limits": "There is no silicon channel, gate metal or fixed charge, and the layer was put at the interface by hand. The potentials have no explicit long-range electrostatics. PET-MAD's energies favour large dipoles more than r²SCAN's do, so it probably exaggerates differences between layers. The slab's free faces can set its gap. The melt's height is fixed by an assumed volume for each oxide, which the added thickness mostly repeats.", "note": "This is one small glass. Its step scatters from glass to glass by 0.6 to 1.2 V, depending on the layer, so only the mean of many is a prediction. A state's shares are as the DFT code divides it among the atoms, and another division would give other shares.", "zero_of_the_shifts": "The blank only adds HfO₂ to HfO₂, which should shift nothing, yet its vacuum step lies 0.26 ± 0.05 V from that of the stack with no layer, for an unknown cause. So the zero of these shifts is unsure by about that much, and those from the blank were mostly more negative than the measured ones. This layer's mean shift is negative from the blank and positive from the stack with no layer, so the calculation doesn't show which way it moves a threshold.", "threshold_shift_of_all_cells_V": {"mean": -0.128, "standard_error": 0.061, "cells": 125, "mean_from_the_stack_with_no_layer": 0.131}, "r2SCAN": {"vacuum_step_hafnia_less_silica_eV": -1.553, "slab_gap_eV": 2.563, "highest_filled_state_shares": {"O": 0.94, "Si": 0.0, "Hf": 0.06, "Ti": 0.0, "Mo": 0.0}, "lowest_empty_state_shares": {"O": 0.38, "Si": 0.01, "Hf": 0.02, "Ti": 0.0, "Mo": 0.59}, "threshold_shift_V": 0.463, "largest_force_left_eV_per_angstrom": 0.101, "dopants": {"Mo": {"effective_coordination_number": 3.92, "oxygen_bond_angstrom": 1.775, "share_of_its_oxygens_on_Si": 0.25, "share_of_its_oxygens_on_Hf": 0.38}, "Ti": {"effective_coordination_number": 4.1, "oxygen_bond_angstrom": 1.851, "share_of_its_oxygens_on_Si": 0.24, "share_of_its_oxygens_on_Hf": 0.8}}, "Si_O_Si_bridges": 43, "oxygens_on_one_Si": 10, "O_O_bonds": 0}, "structure_from_the_learned_potentials": {"cell_angstrom": [10.5, 10.5, 30.0], "elements": "O O O Si O O Si Si O O O O O O Si O O Si Si O O O Si O O Si Si Si Si O O O Si Si O O O O O O O O O Si O Si O O O O O O Si Si Si O Si O Si O Si O O Si O Si Si O O O O O O O Hf Hf O O O Hf O O O Hf O Hf Hf O O O O Hf O Hf O O Hf O Hf O Hf O O Hf O Hf O O O O O O Hf O O O O Hf Hf Hf O O O O O Hf O Hf O O O Hf Hf Hf O O Hf O Hf O O O O O O O O O O O Ti Ti O O O O Ti Ti O Ti Mo O O O O Ti Mo O O O", "tags": "01010100010011000111100111110000001010000111001100110011100000001111001121211112211112222111111121111222212212222111221122211112121121122122112111111111111111111111111111", "positions_angstrom": [[1.491, 1.993, 9.066], [9.88, 2.129, 13.828], [9.067, 2.102, 5.56], [4.519, 9.081, 12.123], [9.126, 8.83, 7.718], [2.022, 1.546, 14.0], [10.117, 4.784, 8.442], [3.852, 3.66, 6.729], [1.049, 8.034, 7.785], [4.446, 8.754, 10.535], [8.272, 7.332, 5.718], [5.706, 0.946, 8.287], [7.404, 2.387, 9.716], [0.376, 10.062, 9.376], [5.2, 6.271, 7.344], [8.322, 10.027, 5.523], [3.523, 3.583, 8.289], [0.764, 0.924, 10.179], [4.457, 3.705, 11.574], [8.096, 3.614, 11.931], [3.843, 10.48, 12.615], [2.605, 4.09, 5.817], [10.39, 8.672, 8.72], [10.401, 7.851, 13.916], [9.082, 6.445, 12.032], [7.31, 3.828, 10.518], [7.418, 9.949, 11.782], [9.135, 6.21, 10.449], [1.323, 4.971, 6.191], [8.034, 4.657, 5.914], [4.728, 7.453, 6.338], [4.507, 6.543, 8.791], [7.152, 0.854, 9.038], [3.943, 8.838, 6.634], [2.505, 7.06, 10.187], [4.949, 4.838, 6.639], [10.157, 5.01, 10.019], [9.481, 3.463, 7.738], [6.614, 1.457, 5.841], [8.233, 0.871, 7.819], [0.058, 4.29, 5.452], [7.308, 10.202, 10.151], [4.888, 3.12, 13.054], [3.733, 7.821, 9.436], [1.112, 4.947, 7.82], [1.286, 8.006, 6.172], [9.969, 1.654, 10.815], [1.959, 4.427, 10.21], [4.82, 10.1, 6.207], [6.773, 6.34, 7.605], [7.767, 5.348, 10.023], [9.763, 7.62, 9.85], [9.26, 3.594, 6.121], [5.319, 1.043, 6.697], [2.61, 3.12, 9.531], [3.748, 5.137, 11.811], [2.297, 0.329, 12.983], [9.29, 6.03, 7.802], [9.034, 8.709, 6.093], [0.013, 8.662, 5.444], [8.076, 6.075, 6.721], [2.578, 8.879, 5.784], [1.52, 6.485, 5.694], [8.101, 0.973, 6.196], [6.114, 9.212, 12.365], [2.381, 5.703, 11.101], [9.055, 7.703, 13.035], [1.448, 6.123, 12.338], [3.565, 8.89, 8.213], [4.25, 2.17, 6.301], [3.747, 7.903, 12.893], [5.746, 4.044, 10.723], [6.892, 5.432, 23.85], [7.456, 2.153, 18.771], [4.18, 5.669, 23.95], [0.978, 7.248, 18.196], [0.822, 0.392, 16.506], [4.258, 4.477, 18.47], [9.822, 3.792, 19.516], [4.296, 1.767, 23.989], [8.204, 0.318, 23.992], [1.629, 5.369, 17.476], [0.09, 7.259, 20.241], [3.844, 5.46, 20.302], [3.036, 6.855, 18.627], [6.961, 7.36, 23.163], [1.398, 3.625, 22.38], [5.258, 7.382, 24.382], [10.478, 3.55, 23.969], [0.986, 7.994, 16.331], [7.644, 7.653, 16.728], [0.23, 3.928, 17.598], [2.747, 1.1, 20.114], [3.522, 5.682, 16.875], [8.349, 1.413, 21.6], [5.169, 7.004, 19.982], [9.554, 9.14, 23.785], [1.046, 3.653, 15.696], [6.172, 3.693, 19.019], [9.614, 2.367, 16.691], [9.583, 8.936, 20.288], [8.02, 8.118, 24.556], [8.307, 6.242, 22.018], [9.17, 5.169, 23.543], [5.687, 2.016, 22.556], [3.64, 8.503, 20.004], [2.71, 2.176, 22.907], [4.89, 5.456, 22.135], [0.328, 1.984, 21.833], [2.326, 5.082, 23.386], [2.975, 0.058, 24.149], [8.479, 9.073, 22.074], [6.382, 3.938, 22.401], [0.64, 10.175, 20.671], [2.419, 3.957, 20.545], [8.056, 7.692, 19.653], [10.253, 6.829, 24.029], [4.169, 8.996, 23.619], [9.073, 0.44, 17.188], [1.231, 0.382, 18.833], [4.627, 3.717, 24.464], [5.488, 0.077, 24.109], [8.015, 3.356, 23.448], [7.604, 3.937, 20.721], [2.7, 6.926, 21.117], [8.868, 5.696, 19.979], [1.729, 2.512, 18.253], [9.381, 1.861, 23.326], [3.293, 9.511, 21.771], [0.202, 0.412, 23.936], [5.05, 3.638, 20.616], [2.058, 7.358, 13.742], [6.824, 0.176, 22.483], [6.438, 7.546, 18.507], [7.334, 10.208, 17.79], [2.873, 7.41, 23.845], [1.683, 0.28, 22.416], [5.635, 8.685, 15.12], [1.29, 6.887, 22.638], [5.794, 8.831, 22.216], [7.116, 5.477, 18.751], [0.05, 5.178, 21.93], [0.832, 8.856, 22.752], [6.344, 0.284, 20.481], [5.094, 9.22, 18.714], [9.806, 1.137, 19.066], [8.701, 9.035, 12.173], [4.853, 1.944, 18.497], [9.87, 5.872, 18.148], [4.129, 3.9, 15.847], [0.615, 2.07, 15.182], [8.978, 2.08, 12.294], [7.631, 0.885, 12.471], [7.806, 7.384, 14.045], [1.616, 0.478, 11.498], [2.177, 9.118, 18.764], [3.224, 2.634, 19.35], [8.801, 2.328, 20.044], [6.596, 2.791, 15.385], [0.38, 9.338, 15.34], [6.556, 7.314, 15.388], [2.966, 6.402, 15.143], [3.58, 2.604, 10.759], [6.073, 5.475, 14.611], [5.349, 6.663, 16.892], [5.993, 0.424, 18.809], [5.442, 3.804, 14.681], [10.085, 9.303, 18.334], [1.71, 9.532, 13.88], [9.187, 9.876, 15.487]]}, "structure_after_r2SCAN": {"cell_angstrom": [10.5, 10.5, 30.0], "elements": "O O O Si O O Si Si O O O O O O Si O O Si Si O O O Si O O Si Si Si Si O O O Si Si O O O O O O O O O Si O Si O O O O O O Si Si Si O Si O Si O Si O O Si O Si Si O O O O O O O Hf Hf O O O Hf O O O Hf O Hf Hf O O O O Hf O Hf O O Hf O Hf O Hf O O Hf O Hf O O O O O O Hf O O O O Hf Hf Hf O O O O O Hf O Hf O O O Hf Hf Hf O O Hf O Hf O O O O O O O O O O O Ti Ti O O O O Ti Ti O Ti Mo O O O O Ti Mo O O O", "tags": "01010100010011000111100111110000001010000111001100110011100000001111001121211112211112222111111121111222212212222111221122211112121121122122112111111111111111111111111111", "positions_angstrom": [[1.491, 1.993, 9.066], [9.919, 2.184, 13.681], [9.067, 2.102, 5.56], [4.514, 9.099, 12.099], [9.126, 8.83, 7.718], [2.079, 1.625, 13.916], [10.117, 4.784, 8.442], [3.852, 3.66, 6.729], [1.049, 8.034, 7.785], [4.458, 8.754, 10.517], [8.272, 7.332, 5.718], [5.706, 0.946, 8.287], [7.399, 2.382, 9.719], [0.387, 10.058, 9.364], [5.2, 6.271, 7.344], [8.322, 10.027, 5.523], [3.523, 3.583, 8.289], [0.744, 0.935, 10.144], [4.473, 3.727, 11.516], [8.021, 3.654, 11.908], [3.858, 10.518, 12.558], [2.605, 4.09, 5.817], [10.39, 8.672, 8.72], [10.387, 7.895, 13.825], [9.034, 6.449, 12.007], [7.282, 3.852, 10.467], [7.407, 9.963, 11.759], [9.128, 6.209, 10.426], [1.323, 4.971, 6.191], [8.034, 4.657, 5.914], [4.728, 7.453, 6.338], [4.507, 6.543, 8.791], [7.152, 0.854, 9.038], [3.943, 8.838, 6.634], [2.498, 7.068, 10.17], [4.949, 4.838, 6.639], [10.147, 4.998, 10.021], [9.481, 3.463, 7.738], [6.614, 1.457, 5.841], [8.233, 0.871, 7.819], [0.058, 4.29, 5.452], [7.29, 10.196, 10.134], [4.999, 3.129, 12.956], [3.734, 7.821, 9.43], [1.112, 4.947, 7.82], [1.286, 8.006, 6.172], [9.916, 1.64, 10.731], [1.954, 4.43, 10.201], [4.82, 10.1, 6.207], [6.773, 6.34, 7.605], [7.762, 5.362, 9.974], [9.78, 7.613, 9.844], [9.26, 3.594, 6.121], [5.319, 1.043, 6.697], [2.605, 3.122, 9.524], [3.754, 5.148, 11.791], [2.32, 0.39, 12.918], [9.29, 6.03, 7.802], [9.034, 8.709, 6.093], [0.013, 8.662, 5.444], [8.076, 6.075, 6.721], [2.578, 8.879, 5.784], [1.52, 6.485, 5.694], [8.101, 0.973, 6.196], [6.111, 9.217, 12.346], [2.381, 5.71, 11.085], [9.039, 7.74, 12.965], [1.429, 6.135, 12.302], [3.565, 8.89, 8.213], [4.25, 2.17, 6.301], [3.698, 7.947, 12.86], [5.71, 4.08, 10.59], [6.837, 5.475, 23.653], [7.469, 2.226, 18.559], [4.125, 5.712, 23.753], [0.977, 7.281, 18.031], [0.841, 0.45, 16.37], [4.224, 4.493, 18.317], [9.803, 3.853, 19.334], [4.242, 1.809, 23.792], [8.149, 0.36, 23.795], [1.629, 5.386, 17.405], [0.043, 7.321, 20.051], [3.794, 5.496, 20.124], [3.05, 6.917, 18.422], [6.906, 7.402, 22.967], [1.343, 3.668, 22.184], [5.203, 7.425, 24.186], [10.423, 3.592, 23.772], [1.038, 8.02, 16.155], [7.564, 7.791, 16.615], [0.19, 4.005, 17.428], [2.74, 1.11, 19.889], [3.507, 5.673, 16.719], [8.3, 1.454, 21.408], [5.12, 7.04, 19.846], [9.499, 9.182, 23.588], [1.047, 3.779, 15.522], [6.149, 3.719, 18.835], [9.644, 2.438, 16.484], [9.525, 8.994, 20.084], [7.965, 8.16, 24.36], [8.252, 6.285, 21.822], [9.115, 5.212, 23.347], [5.632, 2.059, 22.36], [3.599, 8.543, 19.823], [2.656, 2.219, 22.711], [4.835, 5.499, 21.938], [0.268, 2.038, 21.631], [2.271, 5.125, 23.19], [2.92, 0.101, 23.952], [8.424, 9.116, 21.878], [6.327, 3.981, 22.205], [0.577, 10.237, 20.477], [2.388, 3.976, 20.364], [8.012, 7.736, 19.473], [10.198, 6.872, 23.833], [4.114, 9.039, 23.422], [9.006, 0.54, 17.003], [1.192, 0.43, 18.633], [4.572, 3.759, 24.267], [5.433, 0.12, 23.913], [7.96, 3.399, 23.251], [7.583, 3.971, 20.536], [2.631, 6.961, 20.906], [8.858, 5.743, 19.806], [1.701, 2.552, 18.062], [9.326, 1.904, 23.129], [3.234, 9.552, 21.58], [0.147, 0.454, 23.74], [5.036, 3.68, 20.44], [2.003, 7.389, 13.696], [6.769, 0.219, 22.287], [6.384, 7.525, 18.367], [7.242, 10.345, 17.505], [2.818, 7.452, 23.648], [1.628, 0.323, 22.219], [5.527, 8.73, 14.992], [1.235, 6.93, 22.441], [5.74, 8.873, 22.019], [7.09, 5.509, 18.573], [-0.009, 5.221, 21.72], [0.777, 8.898, 22.556], [6.364, 0.3, 20.252], [5.058, 9.234, 18.525], [9.792, 1.218, 18.856], [8.71, 9.059, 12.084], [4.84, 1.993, 18.318], [9.835, 5.931, 17.952], [4.232, 3.917, 15.718], [0.642, 2.175, 15.04], [8.94, 2.116, 12.2], [7.627, 0.894, 12.458], [7.782, 7.496, 13.971], [1.61, 0.531, 11.456], [2.102, 9.134, 18.613], [3.189, 2.671, 19.155], [8.774, 2.384, 19.862], [6.76, 2.909, 15.293], [0.391, 9.428, 15.239], [6.498, 7.394, 15.271], [2.929, 6.326, 14.992], [3.575, 2.61, 10.751], [6.113, 5.545, 14.463], [5.318, 6.662, 16.733], [5.923, 0.438, 18.591], [5.556, 3.852, 14.564], [10.008, 9.387, 18.133], [1.689, 9.607, 13.79], [9.194, 9.972, 15.322]]}, "run_times": ["melt and quench of 2 cells with the learned potential PET-MAD, 64 runs (170 atoms): 2,052 to 5,872 s each on 4 vCPUs (AMD EPYC, Intel Xeon).", "r²SCAN relaxation, 127 runs (170 atoms): 117 to 719 s each on 16 vCPUs (AMD EPYC, Intel Xeon).", "HSE06 single point, 4 runs (170 atoms): 478 to 1,026 s each on 16 vCPUs (AMD EPYC, Intel Xeon)."]}